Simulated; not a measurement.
{"formula": "CsVHP3O10", "space_group": "C2/c", "property": "dielectric response", "method": {"name": "r²SCAN+U (U = 1 eV on V) finite displacements for the vibrations and the Born charges, by forces and Berry phases, and HSE06 perturbation theory for the electronic permittivity, at 0 K, in its magnetic order", "program": "dft", "known_error": "In our tests of this method on magnetic insulators in which HSE06 gave a value, most of them with a U, the electronic permittivity was typically 5% from the measured one (12 crystals, whose mean errors reached 10%), and the static one typically 7% (15, many measured at room temperature, whose mean errors reached 21%), but no tested crystal was molecular or hydrogen-bonded."}, "notes": ["Perturbation theory here doesn't take r²SCAN with spin, so the electronic permittivity is HSE06's, on the same structure.", "The indices and the reflectance, at normal incidence, hold well below the gap and above the vibrations, and the polarisability is by Clausius and Mossotti's relation. A single permittivity is a mean over directions, and the single index and the reflectance follow from the mean electronic permittivity. The principal indices are listed lowest first, and the birefringence is their spread.", "Tensors have x along a and y in the plane of a and b, and a Born tensor is that of the atom at its site's listed position, with a row for each direction of the field. An element's sites are numbered in the structure's order.", "The listed frequencies are harmonic, at Γ and transverse, with each degenerate set given once, and a negative one is imaginary. Stability away from Γ wasn't calculated.", "The remaining notes are on the crystal's structure and ground state.", "In our tests on oxides, the gap in r²SCAN with a U missed measured ones by 0.5 eV on average, and was about as often too wide as too narrow.", "r²SCAN+U can choose the wrong magnetic order, or give one to a crystal that really has none."], "caution": "Some of these results are doubtful; see the notes after them.", "values": {"static_permittivity": null, "electronic_permittivity": 2.57, "ionic_permittivity": null, "refractive_index": 1.6, "principal_refractive_indices": [1.577, 1.608, 1.628], "birefringence": 0.051, "reflectance_below_the_gap": 0.054, "electronic_polarisability_Å3_per_formula_unit": 18.5, "static_permittivity_tensor": null, "electronic_permittivity_tensor": [[2.49, 0, 0.02], [0, 2.65, 0], [0.02, 0, 2.58]], "born_charges_e": [{"site": "Cs", "mean": 1.35, "tensor": [[1.51, 0, 0.13], [0, 1.42, 0], [0.09, 0, 1.1]]}, {"site": "V", "mean": 3.84, "tensor": [[2.85, -0.55, -0.42], [-0.09, 4.34, -0.03], [-0.19, -0.07, 4.33]]}, {"site": "H", "mean": 1.19, "tensor": [[0.51, -0.32, 0.42], [-0.75, 1.31, -1.27], [0.82, -1.05, 1.74]]}, {"site": "P1", "mean": 3.65, "tensor": [[4.15, 0, 0.64], [0, 3.55, 0], [0.79, 0, 3.24]]}, {"site": "P2", "mean": 3.86, "tensor": [[3.64, -0.55, -0.09], [-0.08, 4.18, 0.42], [-0.62, 0.58, 3.75]]}, {"site": "O1", "mean": -1.6, "tensor": [[-1.69, 0.32, -0.8], [0.33, -1.35, 0.52], [-0.74, 0.44, -1.76]]}, {"site": "O2", "mean": -1.74, "tensor": [[-2.44, -1.09, -0.35], [-0.94, -1.64, -0.07], [-0.35, -0.1, -1.15]]}, {"site": "O3", "mean": -1.73, "tensor": [[-1.14, -0.04, -0.07], [-0.08, -2.12, 0.91], [-0.05, 0.79, -1.92]]}, {"site": "O4", "mean": -1.87, "tensor": [[-1.23, -0.02, 0.03], [0.03, -2.61, 0.97], [0.02, 1.06, -1.76]]}, {"site": "O5", "mean": -1.93, "tensor": [[-1.64, 0.59, 0.9], [0.55, -1.78, -1.01], [0.97, -0.99, -2.36]]}], "infrared_active_frequencies_cm-1": [-390, -317, 34, 72, 74, 102, 102, 127, 130, 140, 179, 180, 200, 219, 247, 259, 285, 314, 314, 346, 353, 367, 383, 395, 418, 466, 476, 489, 490, 559, 576, 584, 589, 635, 671, 730, 784, 946, 991, 1024, 1032, 1094, 1099, 1113, 1118, 1121, 1202, 1272, 1298, 1414, 1415], "permittivity_that_each_adds": null, "other_optical_frequencies_cm-1": [41, 49, 57, 74, 82, 110, 142, 145, 167, 201, 214, 228, 277, 305, 310, 332, 348, 350, 374, 439, 475, 483, 500, 506, 516, 530, 560, 595, 658, 669, 738, 803, 925, 995, 1033, 1055, 1088, 1131, 1161, 1184, 1205, 1280], "highest_polar_longitudinal_frequency_cm-1": 1422}, "structure": {"cell": {"a": 12.144, "b": 8.787, "c": 9.018, "beta": 110.63}, "sites": [["Cs", "4e", 0, 0.0599, 0.25], ["V", "4c", 0.25, 0.25, 0], ["H", "4d", 0.25, 0.25, 0.5], ["P", "4e", 0, 0.6247, 0.25], ["P", "8f", 0.2068, 0.4395, 0.301], ["O", "8f", 0.0718, 0.287, 0.8933], ["O", "8f", 0.0827, 0.4854, 0.6955], ["O", "8f", 0.1753, 0.3197, 0.401], ["O", "8f", 0.2138, 0.065, 0.1013], ["O", "8f", 0.2407, 0.125, 0.8139]], "relaxed_in": "r²SCAN+U (U = 1 eV on V)", "starting_structure": "a calculated one from the Materials Project"}, "ground_state": {"method": "r²SCAN+U", "program": "dft", "energy_above_hull_meV_per_atom": 0, "magnetic_order": "antiferromagnetic"}, "notes_on_the_results": {"notes": ["The static permittivity is too unsure to count as a result. A vibration at Γ is imaginary, at 390i cm⁻¹, so in r²SCAN+U the crystal would distort, unless zero-point motion or heat holds it. The ions' response holds only at a minimum. Moving the atoms along the vibration at 390i cm⁻¹ would lower the space group to Cc. From the electrons and the real vibrations alone, the static permittivity would be 9.73 along b, and from 5.72 to 7.55 in the plane of a and c, with a mean of 7.67. That leaves out a polar vibration that came out imaginary or at zero, so a real crystal's value may be far higher for a field along that vibration's dipole.", "The lowest optical vibration's kinetic energy is 51% H, 25% P and 15% O, and the highest one's 96% H.", "By site, the lowest vibration's kinetic energy is 51% H and 22% P2.", "A proton lies in a short hydrogen bond, which harmonic vibrations describe poorly.", "The structure's symmetry forbids piezoelectricity.", "For comparison, the crystal was relaxed again and calculated wholly in PBEsol, with a U of 2.4 eV on V. Its volume there is 0.6% larger. Its gap on the k-mesh is then 1.81 eV. That gives a mean electronic permittivity of 2.82 and a static one of 18.0, with the lowest vibration at 24 cm⁻¹. That relaxation, and any run in PBEsol with phonons or Berry phases, count in this record's times, but not in its values."]}, "run_times": {"this_property": ["r²SCAN+U finite-difference Γ-point phonons with their ground state (32 atoms, 45 k-points, spin-polarised): 44 min on 16 vCPUs (AMD EPYC).", "r²SCAN+U single point with Berry-phase polarisation, 49 runs (32 atoms, 4×4×4 k-mesh, spin-polarised): 27 to 69 s each on 16 vCPUs (AMD EPYC), summing to 43 min.", "HSE06 single point (32 atoms, 12 k-points, spin-polarised): 20 min on 16 vCPUs (AMD EPYC).", "HSE06 DFPT permittivity and Born charges with their ground state (32 atoms, 12 k-points, further k-points of its own for the field's response, spin-polarised): 7.3 min on 32 vCPUs (AMD EPYC).", "PBEsol+U single point, 3 runs (32 atoms, spin-polarised): from 13 s (24 k-points) to 26 s (84 k-points) on 16 vCPUs (AMD EPYC), summing to 53 s.", "PBEsol+U search for the lowest filling of the orbitals (32 atoms, 9 k-points, spin-polarised, light settings): 74 s on 4 vCPUs (AMD EPYC).", "PBEsol+U relaxation (32 atoms, 24 k-points, spin-polarised, 7 steps): 28 s on 16 vCPUs (AMD EPYC).", "PBEsol+U single point with band energies, 2 runs (32 atoms, 84 k-points, spin-polarised): 28 s (bands at 15 k-points) and 57 s (bands at 106 k-points) on 16 vCPUs (AMD EPYC).", "PBEsol+U DFPT Γ-point phonons, permittivity and Born charges with their ground state (32 atoms, 45 k-points, further k-points of its own for the field's response, spin-polarised): 14 min on 16 vCPUs (AMD EPYC).", "Together these used 37 vCPU-hours."]}}